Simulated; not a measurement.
{"formula": "Ti2Nb2In", "space_group": "C2/m", "property": "relaxed structure and formation energy", "method": {"name": "r²SCAN", "program": "dft", "known_error": "On alloys and other crystals with few anions or none in our tests, it missed measured formation enthalpies by 0.05 eV per atom and volumes by 1.5% on average. Its competing phases and elements may have used any of our builds. Put on one zero, their energies agreed within 0.13 meV per atom in nine of ten, but about one magnetic run in fifty ended in another state."}, "notes": ["A learned potential took the relaxation's first steps, and DFT finished it. No distortion of lower symmetry was looked for, except any that an order of spins or orbitals brings, so the crystal may be unstable against one.", "The hull is built from a list of measured and predicted phases of these elements, in the same method. Most of those were relaxed by a learned potential and then loosely by DFT, which in a few left the potential's cell as it was.", "In our tests the cohesive energies of 22 transition metals missed by 0.4 eV per atom on average, and a compound carries its elements' errors in proportion.", "The states at the Fermi level are averaged over about 0.1 eV.", "The formation energy is relative to ω-Ti (lower in r²SCAN than its usual form), bcc Nb and tetragonal In.", "Our list of phases has no other structure of this formula, so none was compared.", "r²SCAN can give a metal moments that are too large, or that the real one lacks, and can choose the wrong order."], "values": {"formation_energy_eV_per_atom": -0.092, "energy_above_hull_meV_per_atom": 66, "cohesive_energy_eV_per_atom": 5.02, "band_gap_eV": 0.0, "states_at_fermi_level_per_eV_per_atom": 0.82, "unenhanced_sommerfeld_coefficient_mJ_per_K2_per_mol_of_atoms": 1.93, "density_g_per_cm3": 7.12, "volume_Å3_per_atom": 18.5, "magnetic_order": "ferromagnetic", "kind_of_order_is_decided_in_this_method": true, "net_moment_μB_per_formula_unit": 2.13, "dimensions_of_bonding": 3, "is_polar": false, "nearest_neighbours_Å": {"Nb–Nb": 2.72, "Ti–Nb": 2.86, "In–In": 2.89}, "neighbours": {"Ti": "6 Nb at 2.86 to 3.36 Å, 3 Ti (2 at 2.89 and 1 at 2.94 Å) and 4 In (2 at 2.96 and 2 at 3.22 Å)", "Nb": "6 Nb (2 at 2.72, 2 at 2.89 and 2 at 3.33 Å), 6 Ti at 2.86 to 3.36 Å and 1 In at 2.99 Å", "In": "2 In at 2.89 Å, 8 Ti (4 at 2.96 and 4 at 3.22 Å) and 2 Nb at 2.99 Å"}, "lowest_mixture_of_other_formulas": [{"formula": "Ti2NbIn", "space_group": "Cmcm", "share_of_atoms": 0.8, "formation_energy_eV_per_atom": -0.197, "structure_is_by_analogy": true}, {"formula": "Nb", "share_of_atoms": 0.2}], "energy_above_that_mixture_meV_per_atom": 66}, "structure": {"cell": {"a": 13.995, "b": 4.613, "c": 2.887, "beta": 97.05}, "sites": [["Ti", "4i", 0.3963, 0, 0.5369], ["Nb", "4i", 0.2066, 0, 0.8351], ["In", "2a", 0, 0, 0]], "relaxed_in": "r²SCAN", "before_relaxation": {"source": "a calculated one from the Alexandria database", "space_group": "C2/m", "cell": {"a": 14.098, "b": 4.495, "c": 2.933, "beta": 93.78}, "sites": [["Ti", "4i", 0.3934, 0, 0.5216], ["Nb", "4i", 0.2071, 0, 0.8498], ["In", "2a", 0, 0, 0]]}}, "run_times": {"relaxation_and_ground_state": ["The learned potential PET-MAD, first guess at the structure, which DFT may not use (5 atoms): 10 s on 4 vCPUs (Intel Xeon).", "r²SCAN single point, 5 runs (5 atoms): from 10 s (320 k-points, light settings) to 20 s (320 k-points, spin-polarised, light settings) on 4 vCPUs (Intel Xeon), summing to 78 s.", "r²SCAN single point, 13 runs (spin-polarised): from 9 s (10 atoms, 192 k-points, light settings) to 59 s (10 atoms, 576 k-points) on 16 vCPUs, summing to 4.8 min.", "r²SCAN relaxation, 6 runs (spin-polarised): from 10 s (5 atoms, 400 k-points, 2 steps) to 88 s (20 atoms, 120 k-points, 6 steps) on 16 vCPUs (Intel Xeon), summing to 3.9 min.", "r²SCAN single point, 2 runs (10 atoms, 192 k-points, spin-polarised, light settings): 25 to 26 s each on 16 vCPUs (Intel Xeon).", "r²SCAN single point with band energies (5 atoms, 1,152 k-points, bands at 676 k-points, spin-polarised): 35 s on 16 vCPUs (Intel Xeon).", "Together these used 2.8 vCPU-hours."]}}